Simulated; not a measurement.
{"conductor": "NiAl (CsCl type)", "boundary": "Σ9 (552)/(-1-12)[1-10] asymmetric tilt boundary", "disorientation_deg": 38.9, "series": ["The resistance of grain boundaries in NiAl (CsCl type): the misorientation of the (114) twin, on other planes through [1-10]", "The resistance of the Σ9 (552)/(-1-12)[1-10] asymmetric tilt boundary in cubic conductors"], "method": "Landauer transmission at zero bias between two semi-infinite perfect crystals, from plane-wave PAW DFT in our DFT code, in r²SCAN, PBEsol and LAK (the meta-GGA of Lebeda, Aschebrock and Kümmel), all on one structure. The junction's potential comes from a slab of 282 atoms, with about 15 Å or more of each crystal, k-points that span 57 Å or more, Fermi–Dirac occupations at 300 K and no search for lower electronic states. Each crystal's potential comes from a bulk run of its own. The plane waves fade out smoothly around 480 eV in r²SCAN, 360 eV in PBEsol and 570 eV in LAK. The conductance per area, G, is averaged over the electrons' energies at 300 K, with the atoms at rest, and is summed over 236 inequivalent k-points in r²SCAN, which the program refined. With G₁ and G₂ the perfect crystals' ballistic conductances, the specific resistance is 1/G − (1/G₁ + 1/G₂)/2, a formula that takes the arriving electrons' directions to be randomised. 1 fΩ m² is 10⁻¹⁵ Ω m². In r²SCAN, PBEsol and LAK we left out the program's second self-consistent run, at 300 K and on refined k-points.", "structure_found_by": "The clean boundary is flat, ordered and at 0 K. 3,620 trials on interatomic potentials, ranked by the learned potential PET-MAD, proposed its forms, at the crystal's own composition. r²SCAN relaxed the best in a periodic bicrystal, whose boundaries are about 13 Å apart, and this is the lowest that ended soundly, or the simplest that ties with it. It was then set between two perfect crystals at r²SCAN's lattice, which were held at the offset of that bicrystal's grains, and r²SCAN relaxed the 25 Å between them again, in a slab with about 7 Å or more of each.", "tests": "On 15 ordered grain boundaries in 11 conductors, 25 Å of each crystal in the slab changed the resistance by at most 0.5%. Relaxing a region about 10 Å thicker around each of those boundaries changed its resistance by at most 2%. As a second code, SIESTA with TBtrans repeated 200 of our smaller ordered boundaries in PBEsol, on the same structures and by the same formula. Of those, 95 had a guest, and 183 were drawn at random. It gave no result on 2 more. Our DFT code's whole resistance differed from SIESTA's by a median 1.3%, and by at most 20%.", "lab_check": "We found no usable measurement of the resistance of a boundary or fault in such a compound. On elemental metals' clean boundaries this method missed its lab check, as in earlier studies, since real polycrystals resisted up to several times as much.", "doubts": ["Some of these results are doubtful; see the notes after them."], "results": {"r²SCAN": {"specific_resistance_fOhm_m2": 0.879, "conductance_per_fOhm_m2": 0.5458, "perfect_crystal's_ballistic_conductance_per_fOhm_m2": {"lower grain": 1.05, "upper grain": 1.05}, "percent_of_channels_reflected": {"lower grain": 48.1, "upper grain": 47.8}, "percent_that_must_reflect_for_want_of_a_channel_at_the_same_wavevector_of_this_cell": {"lower grain": 8.0, "upper grain": 7.0}, "program's_estimate_of_the_k_sum's_error_in_the_conductance_percent": 0.4}, "PBEsol": {"specific_resistance_fOhm_m2": 0.839, "conductance_per_fOhm_m2": 0.5594, "perfect_crystal's_ballistic_conductance_per_fOhm_m2": {"lower grain": 1.06, "upper grain": 1.05}, "percent_of_channels_reflected": {"lower grain": 47.1, "upper grain": 46.7}, "percent_that_must_reflect_for_want_of_a_channel_at_the_same_wavevector_of_this_cell": {"lower grain": 8.0, "upper grain": 7.0}, "program's_estimate_of_the_k_sum's_error_in_the_conductance_percent": 0.4}, "LAK": {"specific_resistance_fOhm_m2": 0.939, "conductance_per_fOhm_m2": 0.528, "perfect_crystal's_ballistic_conductance_per_fOhm_m2": {"lower grain": 1.05, "upper grain": 1.04}, "percent_of_channels_reflected": {"lower grain": 49.8, "upper grain": 49.4}, "percent_that_must_reflect_for_want_of_a_channel_at_the_same_wavevector_of_this_cell": {"lower grain": 8.0, "upper grain": 7.0}, "program's_estimate_of_the_k_sum's_error_in_the_conductance_percent": 0.5}}, "range_across_methods_as_percent_of_their_mean": 11.3, "resistivity_that_one_such_boundary_across_a_line_every_10_nm_would_add_uOhm_cm": {"r²SCAN": 8.79, "PBEsol": 8.39, "LAK": 9.39}, "copper_calculated_likewise": {"boundary": "Σ5 (210)[001] symmetric tilt boundary", "specific_resistance_fOhm_m2": {"r²SCAN": 0.142, "PBEsol": 0.14, "LAK": 0.146}, "this_boundary's_over_that": {"r²SCAN": 6.2, "PBEsol": 6.0, "LAK": 6.4}}, "the_boundary": {"about": "In r²SCAN, for the clean boundary in the periodic bicrystal. A bond joins unlike atoms within 3.1 Å. An atom is disturbed if its neighbours lie, as a root mean square, over a tenth of the shortest bond from their places in either grain. The grains are distorted even in their middles, so the bicrystal's two boundaries interact. ", "lattice_constants_A": [2.864, 2.864, 2.864], "energy_J_m2": 1.248, "excess_volume_A3_per_A2": 0.35, "repeat's_area_A2": 60.3, "the_boundary's_plane_is": "no mirror or glide plane", "disturbed_atoms_per_nm2": 43.1, "net_bonds_missing_per_nm2": 14.9, "shortest_distances_A": {"bicrystal": {"Al–Al": 2.53, "Al–Ni": 2.23, "Ni–Ni": 2.38}, "bulk": {"Al–Al": 2.86, "Al–Ni": 2.48, "Ni–Ni": 2.86}}}, "its_electrons": {"method": "r²SCAN", "percent_reflected_at_0.15_eV_below_the_Fermi_level_at_it_and_0.15_eV_above": [49, 48, 48]}, "structure": {"repeat_in_the_plane_A": [[4.05, 0.0, 0.0], [0.0, 14.8805, 0.0]], "lower_crystal": {"fills_the_heights_below_A": 1.245, "vectors_A": [[4.05, 0.0, 0.0], [0.0, 14.8805, 0.0], [-2.025, 6.0624, 0.3897]], "atoms_A": [["Ni", 2.025, 8.267, 4.947], ["Al", 2.025, 7.44, 7.285]]}, "atoms_between_A": [["Al", 0.0, 5.782, 1.444], ["Ni", 0.0, 13.238, 1.429], ["Al", 2.025, 11.856, 1.815], ["Ni", 2.025, 4.4, 1.841], ["Al", 0.0, 3.028, 2.229], ["Ni", 0.0, 10.482, 2.217], ["Al", 2.025, 9.09, 2.597], ["Ni", 2.025, 1.656, 2.611], ["Al", 0.0, 0.287, 2.998], ["Ni", 0.0, 7.704, 3.012], ["Al", 2.025, 6.317, 3.397], ["Ni", 2.025, 13.796, 3.377], ["Al", 0.0, 12.421, 3.753], ["Ni", 0.0, 4.938, 3.792], ["Al", 2.025, 3.566, 4.194], ["Ni", 2.025, 11.04, 4.135], ["Al", 0.0, 9.647, 4.524], ["Ni", 0.0, 2.196, 4.582], ["Al", 2.025, 0.835, 4.958], ["Ni", 2.025, 8.249, 4.924], ["Al", 0.0, 6.853, 5.35], ["Ni", 0.0, 14.345, 5.333], ["Al", 2.025, 12.975, 5.693], ["Ni", 2.025, 5.47, 5.753], ["Al", 0.0, 4.107, 6.158], ["Ni", 0.0, 11.594, 6.058], ["Al", 2.025, 10.205, 6.446], ["Ni", 2.025, 2.73, 6.561], ["Al", 0.0, 1.37, 6.948], ["Ni", 0.0, 8.822, 6.817], ["Al", 2.025, 7.415, 7.25], ["Ni", 2.025, 0.004, 7.293], ["Al", 0.0, 13.509, 7.682], ["Ni", 0.0, 6.015, 7.738], ["Ni", 2.025, 12.149, 7.972], ["Al", 2.025, 4.642, 8.131], ["Al", 0.0, 10.766, 8.381], ["Ni", 2.025, 9.384, 8.744], ["Ni", 0.0, 3.284, 8.536], ["Al", 2.025, 1.901, 8.934], ["Al", 0.0, 8.043, 9.101], ["Ni", 0.0, 0.53, 9.313], ["Al", 2.025, 14.028, 9.604], ["Ni", 2.025, 6.611, 9.591], ["Ni", 0.0, 12.638, 10.064], ["Al", 2.025, 11.31, 10.211], ["Al", 0.0, 5.173, 10.141], ["Ni", 2.025, 3.824, 10.536], ["Ni", 0.0, 9.97, 10.767], ["Al", 0.0, 2.434, 10.873], ["Al", 2.025, 8.566, 11.108], ["Ni", 0.0, 7.288, 11.272], ["Ni", 2.025, 0.945, 11.303], ["Al", 0.0, 14.466, 11.659], ["Ni", 2.025, 13.12, 11.843], ["Al", 2.025, 5.914, 11.933], ["Ni", 2.025, 10.546, 12.382], ["Al", 0.0, 11.875, 12.624], ["Ni", 0.0, 4.101, 12.702], ["Al", 2.025, 2.826, 12.887], ["Al", 0.0, 8.932, 13.097], ["Ni", 0.0, 1.458, 13.054], ["Ni", 0.0, 6.353, 13.415], ["Al", 2.025, 0.131, 13.777], ["Ni", 2.025, 12.574, 14.24], ["Ni", 2.025, 7.819, 14.272], ["Al", 2.025, 5.268, 14.375], ["Al", 2.025, 10.205, 14.582], ["Ni", 0.0, 14.467, 15.18], ["Al", 0.0, 2.067, 15.278], ["Al", 0.0, 11.934, 15.473], ["Ni", 0.0, 4.539, 15.468], ["Ni", 0.0, 9.36, 15.599], ["Al", 0.0, 6.994, 15.59], ["Al", 2.025, 13.591, 16.464], ["Ni", 2.025, 1.13, 16.478], ["Al", 2.025, 3.613, 16.552], ["Ni", 2.025, 11.141, 16.707], ["Ni", 2.025, 6.084, 16.688], ["Al", 2.025, 8.575, 16.728], ["Al", 0.0, 0.322, 17.629], ["Ni", 0.0, 2.794, 17.629], ["Ni", 0.0, 12.763, 17.786], ["Al", 0.0, 5.267, 17.812], ["Al", 0.0, 10.271, 17.853], ["Ni", 0.0, 7.759, 17.869], ["Ni", 2.025, 14.385, 18.851], ["Al", 2.025, 1.972, 18.849], ["Al", 2.025, 11.93, 18.982], ["Ni", 2.025, 4.445, 18.942], ["Ni", 2.025, 9.456, 19.016], ["Al", 2.025, 6.94, 19.005], ["Ni", 0.0, 1.144, 20.008], ["Al", 0.0, 13.569, 20.097], ["Al", 0.0, 3.607, 20.067], ["Ni", 0.0, 11.08, 20.181], ["Ni", 0.0, 6.11, 20.134], ["Al", 0.0, 8.598, 20.168], ["Ni", 2.025, 12.731, 21.293], ["Al", 2.025, 10.249, 21.331], ["Ni", 2.025, 7.761, 21.328], ["Al", 2.025, 5.27, 21.281], ["Ni", 2.025, 2.792, 21.235], ["Al", 2.025, 0.326, 21.227], ["Ni", 0.0, 14.374, 22.431], ["Al", 0.0, 11.906, 22.478], ["Ni", 0.0, 9.411, 22.488], ["Al", 0.0, 6.925, 22.47], ["Ni", 0.0, 4.446, 22.428], ["Al", 0.0, 1.964, 22.401], ["Ni", 2.025, 1.148, 23.585], ["Al", 2.025, 13.557, 23.619], ["Ni", 2.025, 11.074, 23.644], ["Al", 2.025, 8.584, 23.648], ["Ni", 2.025, 6.094, 23.625], ["Al", 2.025, 3.615, 23.596], ["Ni", 0.0, 2.794, 24.771], ["Al", 0.0, 0.323, 24.77], ["Ni", 0.0, 12.723, 24.802], ["Al", 0.0, 10.241, 24.802], ["Ni", 0.0, 7.754, 24.798], ["Al", 0.0, 5.269, 24.781], ["Ni", 2.025, 4.445, 25.944], ["Al", 2.025, 1.969, 25.943], ["Ni", 2.025, 14.379, 25.95], ["Al", 2.025, 11.897, 25.965], ["Ni", 2.025, 9.416, 25.967], ["Al", 2.025, 6.926, 25.96]], "upper_crystal": {"fills_the_heights_above_A": 26.54, "vectors_A": [[-4.05, 0.0, 0.0], [0.0, -4.9602, 0.0], [2.025, 1.6534, 1.1691]], "atoms_A": [["Ni", 0.0, 11.061, 20.11], ["Al", 0.0, 8.581, 20.11]]}}, "notes_on_the_results": {"doubts": ["The bicrystal in which it was searched was distorted even in its grains' middles, so thicker grains may have another form."]}, "run_times": ["r²SCAN relaxation between two leads, in our DFT code (200 atoms): 218 s on 32 vCPUs (AMD EPYC).", "r²SCAN transmission in our DFT code, in which at least one calculation stopped for want of memory (282 atoms): 1,864 s on 32 vCPUs (Intel Xeon).", "r²SCAN transmission in our DFT code (282 atoms): 187 s on one H100.", "PBEsol transmission in our DFT code (282 atoms): 3,837 s on 32 vCPUs (Intel Xeon).", "LAK transmission in our DFT code, in which at least one calculation stopped for want of memory: 559 s on 32 vCPUs (AMD EPYC).", "LAK transmission in our DFT code (282 atoms): 261 s on one H100."]}